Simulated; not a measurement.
{"formula": "C12H14CuF3O2", "space_group": "P-1", "property": "electric field gradients and quadrupole couplings", "method": {"name": "r²SCAN+rVV10", "program": "dft", "known_error": "In our tests on 74 crystals, 83 quadrupole couplings of various elements lay typically 10% from the measured ones, and within 25% four times in five, though small ones can be far off."}, "notes": ["The gradients are for atoms at rest. Vzz is the tensor's principal value of largest size. A coupling is the size of eQVzz/h, for the isotope's tabulated quadrupole moment Q (Stone, IAEA, INDC(NDS)-0833, 2021). A site's number counts its element's sites in the structure's order.", "Our tests had no ²H. Where water or a CH₃, NH₃ or NH₄ group turns, a measured coupling is an average, and can be far smaller.", "The remaining notes are on the crystal's structure and ground state.", "r²SCAN binds monovalent Cu in oxides too weakly against divalent Cu and the metal, by about 0.1 eV for each Cu atom in our test against measurement. So it makes Cu₂O unstable against CuO and Cu, though the real one is stable.", "r²SCAN+rVV10 puts Cu's and Ag's filled d levels too high, so such a compound's gap is typically 0.6 to 1.1 eV too narrow, and can close."], "caution": "Some of these results are doubtful; see the notes after them.", "values": {"sites": {"Cu": {"Vzz_1e21_V_per_m2": -6.84, "asymmetry": 0.05, "Vzz_axis": "at 15° to its shortest bond (to C)", "isotope": "63Cu", "quadrupole_coupling_size_MHz": 36.4, "highest_NQR_line_MHz": 18.2}, "H1": {"Vzz_1e21_V_per_m2": 2.88, "asymmetry": 0.05, "isotope": "2H", "quadrupole_coupling_size_MHz": 0.199, "highest_NQR_line_MHz": 0.152}, "H2": {"Vzz_1e21_V_per_m2": 2.74, "asymmetry": 0.03, "isotope": "2H", "quadrupole_coupling_size_MHz": 0.189, "highest_NQR_line_MHz": 0.143}, "H3": {"Vzz_1e21_V_per_m2": 2.92, "asymmetry": 0.06, "isotope": "2H", "quadrupole_coupling_size_MHz": 0.201, "highest_NQR_line_MHz": 0.154}, "H4": {"Vzz_1e21_V_per_m2": 2.82, "asymmetry": 0.03, "isotope": "2H", "quadrupole_coupling_size_MHz": 0.195, "highest_NQR_line_MHz": 0.148}, "H5": {"Vzz_1e21_V_per_m2": 2.75, "asymmetry": 0.03, "isotope": "2H", "quadrupole_coupling_size_MHz": 0.19, "highest_NQR_line_MHz": 0.144}, "H6": {"Vzz_1e21_V_per_m2": 2.79, "asymmetry": 0.03, "isotope": "2H", "quadrupole_coupling_size_MHz": 0.193, "highest_NQR_line_MHz": 0.146}, "H7": {"Vzz_1e21_V_per_m2": 2.76, "asymmetry": 0.03, "isotope": "2H", "quadrupole_coupling_size_MHz": 0.191, "highest_NQR_line_MHz": 0.145}, "H8": {"Vzz_1e21_V_per_m2": 2.79, "asymmetry": 0.03, "isotope": "2H", "quadrupole_coupling_size_MHz": 0.193, "highest_NQR_line_MHz": 0.146}, "H9": {"Vzz_1e21_V_per_m2": 2.82, "asymmetry": 0.04, "isotope": "2H", "quadrupole_coupling_size_MHz": 0.195, "highest_NQR_line_MHz": 0.148}, "H10": {"Vzz_1e21_V_per_m2": 2.83, "asymmetry": 0.03, "isotope": "2H", "quadrupole_coupling_size_MHz": 0.195, "highest_NQR_line_MHz": 0.148}, "H11": {"Vzz_1e21_V_per_m2": 2.76, "asymmetry": 0.04, "isotope": "2H", "quadrupole_coupling_size_MHz": 0.191, "highest_NQR_line_MHz": 0.145}, "H12": {"Vzz_1e21_V_per_m2": 2.95, "asymmetry": 0.13, "isotope": "2H", "quadrupole_coupling_size_MHz": 0.204, "highest_NQR_line_MHz": 0.159}, "H13": {"Vzz_1e21_V_per_m2": 2.83, "asymmetry": 0.04, "isotope": "2H", "quadrupole_coupling_size_MHz": 0.196, "highest_NQR_line_MHz": 0.149}, "H14": {"Vzz_1e21_V_per_m2": 2.79, "asymmetry": 0.03, "isotope": "2H", "quadrupole_coupling_size_MHz": 0.193, "highest_NQR_line_MHz": 0.146}, "C1": {"Vzz_1e21_V_per_m2": -3.06, "asymmetry": 0.26}, "C2": {"Vzz_1e21_V_per_m2": -2.63, "asymmetry": 0.04}, "C3": {"Vzz_1e21_V_per_m2": 1.57, "asymmetry": 0.31}, "C4": {"Vzz_1e21_V_per_m2": 2.76, "asymmetry": 0.19}, "C5": {"Vzz_1e21_V_per_m2": -2.44, "asymmetry": 0.81}, "C6": {"Vzz_1e21_V_per_m2": 1.17, "asymmetry": 0.13}, "C7": {"Vzz_1e21_V_per_m2": 0.89, "asymmetry": 0.34}, "C8": {"Vzz_1e21_V_per_m2": 2.83, "asymmetry": 0.9}, "C9": {"Vzz_1e21_V_per_m2": 4.56, "asymmetry": 0.53}, "C10": {"Vzz_1e21_V_per_m2": -4.34, "asymmetry": 0.05}, "C11": {"Vzz_1e21_V_per_m2": 0.54, "asymmetry": 0.84}, "C12": {"Vzz_1e21_V_per_m2": 0.7, "asymmetry": 0.42}, "O1": {"Vzz_1e21_V_per_m2": -11.7, "asymmetry": 0.83, "isotope": "17O", "quadrupole_coupling_size_MHz": 7.26, "highest_NQR_line_MHz": 1.97}, "O2": {"Vzz_1e21_V_per_m2": -13.2, "asymmetry": 0.51, "isotope": "17O", "quadrupole_coupling_size_MHz": 8.18, "highest_NQR_line_MHz": 2.34}, "F1": {"Vzz_1e21_V_per_m2": 27.2, "asymmetry": 0.04}, "F2": {"Vzz_1e21_V_per_m2": 27.0, "asymmetry": 0.05}, "F3": {"Vzz_1e21_V_per_m2": 27.2, "asymmetry": 0.05}}}, "structure": {"cell": {"a": 6.559, "b": 10.511, "c": 10.425, "alpha": 102.95, "beta": 106.94, "gamma": 110.05}, "sites": [["Cu", "2i", 0.1017, 0.3318, 0.3563], ["H", "2i", 0.002, 0.5802, 0.9055], ["H", "2i", 0.1111, 0.0186, 0.3725], ["H", "2i", 0.1539, 0.6807, 0.1035], ["H", "2i", 0.1455, 0.1624, 0.8786], ["H", "2i", 0.1371, 0.9764, 0.6016], ["H", "2i", 0.2389, 0.2248, 0.7522], ["H", "2i", 0.1689, 0.0151, 0.0909], ["H", "2i", 0.2746, 0.4763, 0.8301], ["H", "2i", 0.3149, 0.9383, 0.1987], ["H", "2i", 0.3993, 0.1538, 0.8582], ["H", "2i", 0.4393, 0.0195, 0.0911], ["H", "2i", 0.4563, 0.7439, 0.6968], ["H", "2i", 0.4878, 0.3517, 0.1236], ["H", "2i", 0.4532, 0.5143, 0.1726], ["C", "2i", 0.0444, 0.8744, 0.7408], ["C", "2i", 0.0671, 0.8141, 0.8324], ["C", "2i", 0.0664, 0.9918, 0.6837], ["C", "2i", 0.0964, 0.6823, 0.9955], ["C", "2i", 0.1418, 0.8086, 0.9742], ["C", "2i", 0.2223, 0.1424, 0.8009], ["C", "2i", 0.2735, 0.9533, 0.0958], ["C", "2i", 0.2951, 0.6342, 0.4708], ["C", "2i", 0.3343, 0.5147, 0.6501], ["C", "2i", 0.3493, 0.7776, 0.445], ["C", "2i", 0.3677, 0.639, 0.6113], ["C", "2i", 0.4239, 0.5347, 0.8063], ["O", "2i", 0.1895, 0.5255, 0.3542], ["O", "2i", 0.2325, 0.3858, 0.5614], ["F", "2i", 0.1536, 0.7755, 0.3546], ["F", "2i", 0.4394, 0.8934, 0.566], ["F", "2i", 0.507, 0.8011, 0.3841]], "relaxed_in": "r²SCAN+rVV10", "starting_structure": "a measured one from the Crystallography Open Database"}, "ground_state": {"method": "r²SCAN+rVV10", "program": "dft", "energy_above_hull_meV_per_atom": 259, "magnetic_order": "none"}, "notes_on_the_results": {"notes": ["By Löwdin's projections, Cu's d orbitals hold 9.55 electrons, and dxy + dx²−y² − (dxz + dyz)/2 − dz² is +0.15, with z along the axis of Vzz. These counts move charge from anions to cations, so they compare only between sites with like neighbours, and to about 0.03 electron. A positive imbalance makes Vzz more positive, but uneven p orbitals, which aren't counted, often outweigh it.", "Where the asymmetry is near 1, Vzz's sign and axis say little.", "The remaining notes are on the crystal's structure and ground state.", "Its volume ends 9% smaller than in the measured structure from which it began. The calculation leaves out thermal and zero-point expansion."]}, "run_times": {"this_property": ["r²SCAN+rVV10 single point with electric field gradients (64 atoms, 72 k-points): 28 s on 16 vCPUs (AMD EPYC).", "r²SCAN+rVV10 single point (64 atoms, 72 k-points): 50 s on 16 vCPUs (AMD EPYC).", "Together these used 21 vCPU-minutes."]}}